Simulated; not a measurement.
{"formula": "BaLaAuO3", "space_group": "Cmcm", "property": "spin–orbit splittings at the band edges", "method": {"name": "r²SCAN with spin–orbit coupling", "program": "dft", "known_error": "In our tests on 11 semiconductors with no atom heavier than tellurium, r²SCAN's split-off energies were typically 5% under the measured ones (in Carrier and Wei, arXiv:cond-mat/0403409), while its gaps are usually too narrow, and its spin splittings have had only one test against measurement (Sakano et al., arXiv:1205.3005)."}, "notes": ["The bands, and so the gap, were made self-consistent with spin–orbit coupling, with no atom moved.", "The crystal has an inversion, which with time reversal keeps every level twofold, so no band's spins are split.", "Coordinates of k are in the reciprocal axes of the conventional cell.", "The remaining notes are on the crystal's structure and ground state.", "In our tests on compounds of Rh, Ir, Pd, Pt or Au with oxygen or a halogen, the gap in r²SCAN was typically 30 to 50% narrower than HSE06's, which may itself be too wide.", "With spin–orbit coupling a gap in r²SCAN is usually too narrow, so it needn't be nearer the real one than the gap without."], "values": {"r²SCAN_gap_without_the_coupling_eV": 2.69, "r²SCAN_gap_with_the_coupling_eV": 2.56, "valence_top_at": "Γ", "conduction_bottom_at": "zone-boundary point k = (0.5, 0.5, 0)", "valence_spin_splitting_meV": 0, "valence_spin_splitting_coefficient_α_eV_Å": 0, "conduction_spin_splitting_meV": 0, "conduction_spin_splitting_coefficient_α_eV_Å": 0}, "structure": {"cell": {"a": 3.993, "b": 13.954, "c": 8.786}, "sites": [["Ba", "4c", 0, 0.3153, 0.25], ["La", "4a", 0, 0, 0], ["Au", "4c", 0, 0.6142, 0.25], ["O", "4c", 0, 0.929, 0.25], ["O", "8f", 0, 0.3895, 0.5227]], "relaxed_in": "r²SCAN", "starting_structure": "a calculated one from the Open Quantum Materials Database"}, "ground_state": {"method": "r²SCAN", "program": "dft", "energy_above_hull_meV_per_atom": 70, "magnetic_order": "none"}, "notes_on_the_results": {"notes": ["Without the coupling, neither edge is a threefold level that lies clear of the other bands, so no split-off energy is given."]}, "run_times": {"this_property": ["r²SCAN+SOC single point with band energies (12 atoms, 40 k-points, with a search for the band edges over many further k-points): 32 s on 16 vCPUs (AMD EPYC)."]}}